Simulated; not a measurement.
{"series": "A metal's adatom takes a ligand from the terrace and desorbs (the metal and its face: Rh on Rh(111); the element that it takes: F; its other ligands, which are O atoms: 0; the atoms of that element on the cell's terrace: 1)", "what_changes": "the atoms of that element that it already has", "about": "These values are gathered from the members' own records, and the series may have further members that aren't given here. A pair of members is compared in the methods that have both. The methods disagree on it if two put it in opposite orders, each by more than any stated margin, and it's otherwise too close to tell if one is within that margin. Signs are counted likewise. A percentage is null where the mean size is within the margin. Agreement between methods doesn't show that they're right.", "quantities": [{"quantity": "the barrier to the ligand's uptake, from the lowest earlier minimum, in eV", "methods_and_checks": ["Plane-wave PAW DFT on slabs in the DFT code, with no zero-point terms. A learned potential proposed the structures, r²SCAN+rVV10 converged them, and any other method is a single point on those. This sort of step hasn't been checked against measurements. In a related check of 14 measured bonds of H, O, Cl and I atoms to metals, r²SCAN+rVV10 overbound by a mean 12% (28% in the four with a halogen), where RPBE erred by 5%. The methods' agreement is therefore also counted without them. Each member's path starts from just one arrangement. So a difference of several tenths of an eV, or as much as a barrier itself, may only reflect the side from which the ligand comes, or a missed path."], "members": [{"member": "0", "note": "Its own record lists a doubt. The barrier's saddle is that of the approach across the terrace, with the new bond's atoms still 3.4 Å apart. Its path ends 0.39 eV above the lowest adsorbed product found.", "r²SCAN+rVV10": 0.16, "rev-vdW-DF2": 0.11, "RPBE": 0.02}, {"member": "1", "note": "Its own record lists a doubt. The barrier counts from before a move of 2.7 Å to the path's start, whose own saddle wasn't located. ", "r²SCAN+rVV10": 0.2, "RPBE": 0.1}, {"member": "2", "note": "Its own record lists a doubt. The barrier counts from before a move of 2.8 Å to the path's start, whose own saddle wasn't located. Its path ends 0.22 eV above the lowest adsorbed product found. ", "r²SCAN+rVV10": 0.44, "rev-vdW-DF2": 0.44, "RPBE": 0.41}, {"member": "3", "note": "Its own record lists a doubt. It counts from a form of the surface 0.16 eV below the prepared one. The barrier counts from before a move of 4.3 Å to the path's start, whose own saddle wasn't located. Its path ends 0.23 eV above the lowest adsorbed product found. ", "r²SCAN+rVV10": 0.44, "rev-vdW-DF2": 0.44, "RPBE": 0.39}]}, {"quantity": "the reaction energy of the ligand's uptake, to the lowest adsorbed product found, in eV", "methods_and_checks": ["Plane-wave PAW DFT on slabs in the DFT code, with no zero-point terms. A learned potential proposed the structures, r²SCAN+rVV10 converged them, and any other method is a single point on those. This sort of step hasn't been checked against measurements. In a related check of 14 measured bonds of H, O, Cl and I atoms to metals, r²SCAN+rVV10 overbound by a mean 12% (28% in the four with a halogen), where RPBE erred by 5%. The methods' agreement is therefore also counted without them."], "members": [{"member": "0", "note": "Its own record lists a doubt.", "r²SCAN+rVV10": -0.5, "rev-vdW-DF2": -0.64, "RPBE": -0.81}, {"member": "1", "note": "Its own record lists a doubt.", "r²SCAN+rVV10": -0.37, "rev-vdW-DF2": -0.24}, {"member": "2", "note": "Its own record lists a doubt.", "r²SCAN+rVV10": 0.15, "rev-vdW-DF2": 0.05, "RPBE": -0.12}, {"member": "3", "note": "Its own record lists a doubt. It counts from a form of the surface 0.16 eV below the prepared one.", "r²SCAN+rVV10": -0.4, "rev-vdW-DF2": -0.2, "RPBE": -0.07}]}, {"quantity": "the desorption energy of the lowest adsorbed product found, in eV", "methods_and_checks": ["Plane-wave PAW DFT on slabs in the DFT code, with no zero-point terms. A learned potential proposed the structures, r²SCAN+rVV10 converged them, and any other method is a single point on those. This sort of step hasn't been checked against measurements. In a related check of 14 measured bonds of H, O, Cl and I atoms to metals, r²SCAN+rVV10 overbound by a mean 12% (28% in the four with a halogen), where RPBE erred by 5%. The methods' agreement is therefore also counted without them."], "members": [{"member": "0", "note": "Its own record lists a doubt.", "r²SCAN+rVV10": 4.3, "rev-vdW-DF2": 4.46, "RPBE": 3.48}, {"member": "1", "note": "Its own record lists a doubt.", "r²SCAN+rVV10": 3.57, "rev-vdW-DF2": 3.32, "RPBE": 2.1}, {"member": "2", "note": "Its own record lists a doubt.", "r²SCAN+rVV10": 3.95, "rev-vdW-DF2": 3.66, "RPBE": 2.43}, {"member": "3", "note": "Its own record lists a doubt.", "r²SCAN+rVV10": 4.53, "rev-vdW-DF2": 3.93, "RPBE": 2.42}], "agreement": {"margin": 0.03, "all methods but RPBE": {"on_each_member's_sign": {"agree": 4, "disagree": 0}, "on_each_pair's_order": {"agree": 5, "disagree": 1}}, "all methods": {"on_each_member's_sign": {"agree": 4, "disagree": 0}, "on_each_pair's_order": {"agree": 4, "disagree": 1, "too_close_to_tell": 1}}, "rev-vdW-DF2 against r²SCAN+rVV10": {"on_each_member's_sign": {"agree": 4, "disagree": 0}, "on_each_pair's_order": {"agree": 5, "disagree": 1}, "mean_difference": -0.245, "mean_absolute_difference_as_percent_of_the_mean_size": 8.0, "mean_absolute_difference_in_changes_between_members_as_percent_of_their_mean_size": 71.8}, "RPBE against r²SCAN+rVV10": {"on_each_member's_sign": {"agree": 4, "disagree": 0}, "on_each_pair's_order": {"agree": 4, "disagree": 1, "too_close_to_tell": 1}, "mean_difference": -1.48, "mean_absolute_difference_as_percent_of_the_mean_size": 36.2, "mean_absolute_difference_in_changes_between_members_as_percent_of_their_mean_size": 121.4}}}, {"quantity": "the reaction energy, to the product in the gas, in eV", "methods_and_checks": ["Plane-wave PAW DFT on slabs in the DFT code, with no zero-point terms. A learned potential proposed the structures, r²SCAN+rVV10 converged them, and any other method is a single point on those. This sort of step hasn't been checked against measurements. In a related check of 14 measured bonds of H, O, Cl and I atoms to metals, r²SCAN+rVV10 overbound by a mean 12% (28% in the four with a halogen), where RPBE erred by 5%. The methods' agreement is therefore also counted without them."], "members": [{"member": "0", "note": "Its own record lists a doubt.", "r²SCAN+rVV10": 3.8, "rev-vdW-DF2": 3.82, "RPBE": 2.67}, {"member": "1", "note": "Its own record lists a doubt.", "r²SCAN+rVV10": 3.2, "rev-vdW-DF2": 3.08, "RPBE": 1.96}, {"member": "2", "note": "Its own record lists a doubt.", "r²SCAN+rVV10": 4.1, "rev-vdW-DF2": 3.71, "RPBE": 2.31}, {"member": "3", "note": "Its own record lists a doubt. It counts from a form of the surface 0.16 eV below the prepared one.", "r²SCAN+rVV10": 4.14, "rev-vdW-DF2": 3.73, "RPBE": 2.35}], "agreement": {"margin": 0.03, "all methods but RPBE": {"on_each_member's_sign": {"agree": 4, "disagree": 0}, "on_each_pair's_order": {"agree": 3, "disagree": 2, "too_close_to_tell": 1}}, "all methods": {"on_each_member's_sign": {"agree": 4, "disagree": 0}, "on_each_pair's_order": {"agree": 3, "disagree": 2, "too_close_to_tell": 1}}, "rev-vdW-DF2 against r²SCAN+rVV10": {"on_each_member's_sign": {"agree": 4, "disagree": 0}, "on_each_pair's_order": {"agree": 3, "disagree": 2, "too_close_to_tell": 1}, "mean_difference": -0.225, "mean_absolute_difference_as_percent_of_the_mean_size": 6.2, "mean_absolute_difference_in_changes_between_members_as_percent_of_their_mean_size": 50.0}, "RPBE against r²SCAN+rVV10": {"on_each_member's_sign": {"agree": 4, "disagree": 0}, "on_each_pair's_order": {"agree": 4, "disagree": 2}, "mean_difference": -1.49, "mean_absolute_difference_as_percent_of_the_mean_size": 39.0, "mean_absolute_difference_in_changes_between_members_as_percent_of_their_mean_size": 81.1}}}]}